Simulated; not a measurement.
{"formula": "ZrCrPt6", "space_group": "P4/mmm", "property": "magnetic moments under pressure", "method": {"name": "r²SCAN, from cells of slightly less and more volume with the shape and atoms relaxed, at 0 K", "program": "dft", "known_error": "In our tests of r²SCAN on three strongly magnetic metals, the net moment's fall with pressure was within 12% of the measured one in two of them, but three times too small in YFe₂, and in 29 crystals whose d ln m/d ln V was 1 or more, another meta-GGA found no magnetic order in half, and typically differed by a factor of two in the rest."}, "notes": ["The values leave out spin–orbit coupling.", "The remaining notes are on the crystal's structure and ground state.", "r²SCAN puts the magnetic metals Cr, Fe and Co too low in energy beside many of their compounds, so one that has been made can seem unstable, most of all where that element is among its competing phases.", "r²SCAN can give a metal moments that are too large, or that the real one lacks, and can choose the wrong order."], "caution": "The crystal's structure or ground state is in some doubt; see the notes after the results.", "values": {"log_moment_slope_with_log_volume": 0.48, "hydrostatic_bulk_modulus_GPa": 235}, "structure": {"cell": {"a": 3.965, "c": 7.939}, "sites": [["Zr", "1a", 0, 0, 0], ["Cr", "1b", 0, 0, 0.5], ["Pt", "1c", 0.5, 0.5, 0], ["Pt", "1d", 0.5, 0.5, 0.5], ["Pt", "4i", 0, 0.5, 0.2537]], "relaxed_in": "r²SCAN", "starting_structure": "a calculated one from the Alexandria database"}, "ground_state": {"method": "r²SCAN", "program": "dft", "energy_above_hull_meV_per_atom": 9, "magnetic_order": "antiferromagnetic", "kind_of_order_is_decided_in_this_method": false}, "notes_on_the_results": {"notes": ["With 2% less and more volume (steps of 0.02 in ln V), and the shape and atoms relaxed, in the same magnetic order, the pressure changes by +4.94 and −4.45 GPa, which is a bulk modulus of 235 GPa. Each 1% of volume changes a by 0.34% and c by 0.33%.", "The integral of the spin density's size, which is 0.52 μB per atom, changes by −0.96% when squeezed and by +0.96% when stretched, so d ln m/d ln V is 0.48.", "The remaining notes are on the crystal's structure and ground state.", "The magnetic order is undecided, since the lowest states are too close to rank with confidence."]}, "run_times": {"this_property": ["r²SCAN relaxation in a fixed cell, 5 runs (16 atoms, 392 k-points, spin-polarised): from 38 s (1 step) to 66 s (3 steps) on 16 vCPUs, summing to 4.5 min."]}}